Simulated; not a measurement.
{"formula": "V5W4Mn", "space_group": "P4/mmm", "property": "magnetic ordering temperature, exchange couplings and magnons", "method": {"name": "r²SCAN linear response, with a classical Monte Carlo", "program": "The DFT code and UppASD 6.0.2"}, "notes": ["The spins are turned slightly, with all the electrons free to relax, and the energy is mapped on E = −Σ J e·e over pairs of unit vectors, so a positive J favours parallel spins.", "The Curie–Weiss temperature is much rougher than an ordering temperature, and can have the wrong sign where couplings compete.", "A coupling's neighbours are the number of such pairs that an atom of its first site has, on average.", "An element's sites are numbered as they come in the structure.", "The values leave out spin–orbit coupling.", "The remaining notes are on the crystal's structure and ground state.", "r²SCAN can give a metal moments that are too large, or that the real one lacks, and can choose the wrong order."], "caution": "Some of these results are doubtful; see the notes after them.", "values": {"curie_temperature_K": 1280, "mean_field_temperature_K": 2110, "curie_weiss_temperature_K": -2820, "model_keeps_the_order": true, "magnon_bandwidth_meV": 818, "mean_spins_with_what_they_induce_μB": {"V3": 1.07, "Mn": 2.37}, "chief_couplings": [{"pair": "V3–Mn", "distance_Å": 2.62, "neighbours": 4, "spins": "opposed", "J_meV": -102.1}, {"pair": "V3–Mn", "distance_Å": 5.05, "neighbours": 8, "spins": "opposed", "J_meV": -6.7}, {"pair": "V3–V3", "distance_Å": 2.97, "neighbours": 1, "spins": "parallel", "J_meV": -14.8}, {"pair": "V3–V3", "distance_Å": 3.05, "neighbours": 4, "spins": "parallel", "J_meV": -5.2}, {"pair": "V3–V3", "distance_Å": 4.26, "neighbours": 4, "spins": "parallel", "J_meV": -6.2}, {"pair": "V3–V3", "distance_Å": 13.04, "neighbours": 4, "spins": "parallel", "J_meV": 0.6}, {"pair": "Mn–Mn", "distance_Å": 3.05, "neighbours": 4, "spins": "parallel", "J_meV": -15.7}, {"pair": "Mn–Mn", "distance_Å": 4.32, "neighbours": 4, "spins": "parallel", "J_meV": -24.1}]}, "structure": {"cell": {"a": 3.052, "c": 15.271}, "sites": [["V", "1a", 0, 0, 0], ["V", "2g", 0, 0, 0.202], ["V", "2g", 0, 0, 0.4028], ["W", "2h", 0.5, 0.5, 0.1008], ["W", "2h", 0.5, 0.5, 0.3027], ["Mn", "1d", 0.5, 0.5, 0.5]], "relaxed_in": "r²SCAN", "starting_structure": "a calculated one from the Alexandria database"}, "ground_state": {"method": "r²SCAN", "program": "dft", "energy_above_hull_meV_per_atom": 26, "magnetic_order": "ferrimagnetic"}, "notes_on_the_results": {"notes": ["In this calculation it is a metal. The moment on W2 (0.10 μB) counts as induced, and not as a spin. Induced moments are by Hirshfeld's partitioning.", "All of one atom's couplings add up to: V3 +415, Mn +752 meV. In such a sum each counts as positive where it favours this order. The model fades them out between 12 and 24 Å, and each sum is of the faded ones, though the chief couplings are given whole. In the model, parallel spins lie 617 meV per spin above this order, with the structure held.", "In the model this order is stable against every small turn, so no spiral, canting or other order lies lower.", "In one direction its order has next to no stiffness, since its layers or chains are hardly coupled or since couplings cancel, and a lone layer or chain of such spins never quite orders. So the Monte Carlo's figure is only an estimate: the temperature at which the order spreads across the finite sample that was simulated, or across one of its layers. Whether and where the real crystal orders would depend on its anisotropy and on quantum fluctuations, which are left out. In a ferrimagnet the Curie–Weiss temperature describes only the susceptibility far above the transition, and says little about the transition itself.", "The magnons are from linear spin-wave theory without anisotropy, and the long waves' energy doesn't go as the square of their wavevector, so no stiffness is given for them. The higher magnons would be broadened by the electrons' spin flips.", "The response is on a k-mesh of 648 points, with a smearing of 0.1 eV.", "A metal's distant couplings converge slowly. In our test on 142 metals of up to 16 atoms, by the force theorem, a k-mesh 1.5 times as fine, with the couplings faded out by 36 Å, changed the mean-field temperature by a median 1%. It changed those stiffnesses and magnon speeds that we would give as values by a median 3%, and one in ten by over 14%, and it reversed the order's stability against small turns in 9 of the metals."]}, "run_times": {"this_property": ["r²SCAN single point (10 atoms, 98 k-points, spin-polarised, light settings): 12 s on 4 vCPUs (AMD EPYC).", "r²SCAN single point with exchange couplings (10 atoms, 648 k-points, spin-polarised): 14 min on 8 vCPUs (Intel Xeon).", "UppASD, classical Heisenberg Monte Carlo temperature scan with the model's ground state and spin waves (3 spins and 1,870 couplings per cell, supercells of some thousands of spins): 10 min on 4 vCPUs (AMD EPYC).", "Together these used 2.6 vCPU-hours."]}}